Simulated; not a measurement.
{"formula": "Zr2Nb2C3", "space_group": "C2/m", "property": "relaxed structure and formation energy", "method": {"name": "r²SCAN", "program": "dft", "known_error": "On alloys and other crystals with few anions or none in our tests, it missed measured formation enthalpies by 0.05 eV per atom and volumes by 1.5% on average. Its competing phases and elements may have used any of our builds. Put on one zero, their energies agreed within 0.13 meV per atom in nine of ten, but about one magnetic run in fifty ended in another state."}, "notes": ["A learned potential took the relaxation's first steps, and DFT finished it. No distortion of lower symmetry was looked for, except any that an order of spins or orbitals brings, so the crystal may be unstable against one.", "The hull is built from a list of measured and predicted phases of these elements, in the same method. Most of those were relaxed by a learned potential and then loosely by DFT, which in a few left the potential's cell as it was.", "In our tests the cohesive energies of 22 transition metals missed by 0.4 eV per atom on average, and a compound carries its elements' errors in proportion.", "The states at the Fermi level are averaged over about 0.1 eV.", "A label such as C1 counts that element's sites, in the structure's order.", "The formation energy is relative to ω-Zr (lower in r²SCAN than its usual form), bcc Nb and graphite.", "Our list of phases has no other structure of this formula, so none was compared."], "values": {"formation_energy_eV_per_atom": -0.836, "energy_above_hull_meV_per_atom": 0, "cohesive_energy_eV_per_atom": 7.56, "band_gap_eV": 0.0, "states_at_fermi_level_per_eV_per_atom": 0.3, "unenhanced_sommerfeld_coefficient_mJ_per_K2_per_mol_of_atoms": 0.7, "density_g_per_cm3": 6.95, "volume_Å3_per_atom": 13.8, "magnetic_order": "none", "dimensions_of_bonding": 3, "is_polar": false, "nearest_neighbours_Å": {"Nb–C": 2.17, "Zr–C": 2.29}, "neighbours": {"Zr": "5 C (1 at 2.29, 2 at 2.34 and 2 at 2.37 Å), 7 Nb at 3.14 to 3.32 Å and 5 Zr (2 at 3.27, 2 at 3.33 and 1 at 3.34 Å)", "Nb": "4 C (2 at 2.17, 1 at 2.18 and 1 at 2.22 Å), 4 Nb (2 at 3.03 and 2 at 3.27 Å) and 7 Zr at 3.14 to 3.32 Å", "C1": "2 Nb at 2.18 Å and 4 Zr at 2.34 Å", "C2": "3 Nb (2 at 2.17 and 1 at 2.22 Å) and 3 Zr (1 at 2.29 and 2 at 2.37 Å)"}, "lowest_mixture_of_other_formulas": [{"formula": "Zr6C5", "space_group": "C2/m", "share_of_atoms": 0.419, "formation_energy_eV_per_atom": -0.975, "structure_is_from": "Alexandria"}, {"formula": "Zr3Nb6C8", "space_group": "P-31m", "share_of_atoms": 0.324, "formation_energy_eV_per_atom": -0.828, "structure_is_from": "our own calculations"}, {"formula": "Nb2C", "space_group": "Pnma", "share_of_atoms": 0.257, "formation_energy_eV_per_atom": -0.591, "structure_is_from": "the Materials Project"}], "energy_above_that_mixture_meV_per_atom": -7}, "structure": {"cell": {"a": 10.967, "b": 3.273, "c": 5.547, "beta": 104.03}, "sites": [["Zr", "4i", 0.3804, 0, 0.1378], ["Nb", "4i", 0.1404, 0, 0.3539], ["C", "2a", 0, 0, 0], ["C", "4i", 0.2509, 0, 0.7458]], "relaxed_in": "r²SCAN", "before_relaxation": {"source": "a calculated one from the Open Quantum Materials Database", "space_group": "C2/m", "cell": {"a": 10.981, "b": 3.282, "c": 5.566, "beta": 103.8}, "sites": [["Zr", "4i", 0.3801, 0, 0.1362], ["Nb", "4i", 0.1399, 0, 0.3549], ["C", "2a", 0, 0, 0], ["C", "4i", 0.2509, 0, 0.7456]]}}, "notes_on_the_results": {"notes": ["Through its 5 C, Zr shares edges with 5 Zr and 3 Nb, and corners with 2 Zr (Zr–C–Zr 180°) and 7 Nb. Through its 4 C, Nb shares edges with 3 Zr and 2 Nb, and corners with 7 Zr and 3 Nb (Nb–C–Nb 98 to 180°).", "The relaxed crystal is itself among the listed phases, one from OQMD.", "No lower state came from starting with parallel spins.", "Its electrons could fill whole bands, but these overlap the next by at least 1.27 eV."]}, "run_times": {"relaxation_and_ground_state": ["The learned potential PET-MAD, first guess at the structure, which DFT may not use (7 atoms): 14 s on 4 vCPUs (AMD EPYC).", "r²SCAN single point, 4 runs (7 atoms): from 7 s (392 k-points, light settings) to 13 s (392 k-points, spin-polarised, light settings) on 4 vCPUs (AMD EPYC), summing to 42 s.", "r²SCAN single point (7 atoms, 972 k-points): 9 s on 16 vCPUs (AMD EPYC).", "r²SCAN relaxation, 2 runs (7 atoms): 10 s (432 k-points, 6 steps) and 14 s (972 k-points, 4 steps) on 16 vCPUs (AMD EPYC).", "r²SCAN single point with band energies (7 atoms, 432 k-points, bands at 551 k-points): 9 s on 16 vCPUs (AMD EPYC).", "Together these used 15 vCPU-minutes."]}}